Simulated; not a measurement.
{"formula": "YPdTeO6", "space_group": "P-31c", "property": "refractive index and optical absorption", "method": {"name": "r²SCAN by independent particles, moved to HSE06's gap, without excitons, local fields, phonons or spin–orbit coupling", "program": "dft", "known_error": "We have no test on magnets, and in our tests on 54 other crystals with direct gaps over 1.2 eV, it missed the refractive index measured below the gap by 3% on average."}, "notes": ["Spin–orbit coupling, which is left out, may change the gap and this spectrum.", "The onsets share the error of HSE06's gap. In our one test on a magnet of a 4d or 5d metal HSE06's gap was about 2 eV wider than the measured one, and in 44 magnetic insulators of 3d metals it missed by 0.7 eV on average.", "Coordinates of k are in the reciprocal axes of the conventional cell.", "The remaining notes are on the crystal's structure and ground state.", "r²SCAN can choose the wrong magnetic order, or give one to a crystal that really has none."], "caution": "Some of these results are doubtful; see the notes after them.", "structure": {"cell": {"a": 5.25, "c": 9.664}, "sites": [["Y", "2b", 0, 0, 0], ["Pd", "2c", "1/3", "2/3", 0.25], ["Te", "2d", "2/3", "1/3", 0.25], ["O", "12i", 0.024, 0.3674, 0.6377]], "relaxed_in": "r²SCAN", "starting_structure": "a calculated one from the Alexandria database"}, "values": {"refractive_index_at_long_wavelengths": 2.14, "electronic_permittivity": 4.56, "refractive_index_at_589_nm": 2.31, "refractive_index_at_589_nm_by_polarisation": {"across c": 2.42, "along c": 2.08}, "birefringence_at_long_wavelengths": 0.231, "birefringence_at_589_nm": 0.37, "abbe_number": null, "onset_of_direct_absorption_at_1_per_μm_eV": 2.24, "onset_above_band_gap_eV": 0.09, "onset_of_direct_absorption_at_10_per_μm_eV": 2.29, "direct_absorption_at_589_nm_per_μm": 0, "efficiency_of_an_ideal_solar_cell_0.5_μm_thick_by_direct_absorption_percent": 12.3}, "ground_state": {"method": "r²SCAN", "program": "dft", "energy_above_hull_meV_per_atom": 16, "magnetic_order": "antiferromagnetic"}, "notes_on_the_results": {"notes": ["Every transition is moved up by 1.39 eV, which makes the least direct gap 2.24 eV, as in HSE06. The band gap in HSE06 is 2.15 eV, and without phonons nothing is absorbed between the two.", "The transition across r²SCAN's least direct gap, at a point near k = (0.17, 0.17, 0.33), is weak: its Kane energy 2|p|²/m is 0.01 eV, as a mean over polarisations (0.02 across c and 0.00 along c). No transition at that point up to 3.0 eV higher has a mean Kane energy of 1 eV. But absorption is strong just above that gap, so the transition across the least direct gap doesn't describe the edge.", "Some polarisation reaches 1 per μm at 2.24 eV, and at 2.66 eV all of them do, a spread of 0.42 eV. By axis, it is first reached at 2.24 eV across c and 2.64 eV along c. In between, the strongest absorption falls back to 0.00 per μm, at 2.58 eV.", "Up to 9 eV, the mean ε₂, smoothed, has peaks of 1.1 at 2.3 eV, 0.69 at 2.8 eV, 5.7 at 5.9 eV and 3.1 at 8.1 eV.", "The mean index doesn't rise from 656 nm to 486, where it is 2.24 and 2.13, so it has no Abbe number.", "Sunlight (AM1.5G) offers 11.5 mA/cm² above the band gap of 2.15 eV, of which a film 500 nm thick on a mirror, with no reflection at its front, absorbs 7.3 by direct transitions. With only the radiative loss of a perfect absorber with that gap, a film's efficiency would be 12.3%. That is as uncertain as the absorption near the edge.", "The shift exceeds the gap that it corrects, so the strength of the absorption near the edge is uncertain. Where that absorption is strong, the index is uncertain too, even at long wavelengths. In a magnet one shift for all transitions is crude, and those within an ion's own shell, which colour many such crystals, are missing. Its magnetic order, with its orbitals, has less symmetry than the given structure, and so adds to any difference between polarisations. Domains, or warmth, would average that part out. If p, d or f levels of Te form a band edge, spin–orbit coupling mixes them, which can brighten a weak or forbidden transition, though not one that parity forbids, and can shrink the spread between polarisations.", "The order of its spins splits polarisations that the given structure makes alike, so the spread of the onsets is unsure, and the birefringence may owe something to that order.", "The remaining notes are on the crystal's structure and ground state.", "A distortion to a lower symmetry strains the crystal by up to 1.9% and shifts atoms by up to 0.07 Å, which is averaged out in the structure that is given.", "Without a U, the gap in r²SCAN of a compound with moments on an open d shell can be several times too narrow."]}, "run_times": {"this_property": ["HSE06 single point with band energies (18 atoms, 32 k-points, bands at 1 k-point, spin-polarised): 82 s on 16 vCPUs (AMD EPYC).", "r²SCAN single point with independent-particle optics, 2 runs (18 atoms, 160 k-points, spin-polarised): 50 s (1 k-point for the optics, 44 empty bands) and 8.9 min (72 empty bands) on 16 vCPUs (AMD EPYC).", "Together these used 3.0 vCPU-hours."]}}